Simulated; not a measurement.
{"formula": "CoSb2O6", "space_group": "P4_2/mnm", "property": "sound speeds, the Debye temperature, and rough estimates of the thermal conductivity", "method": {"name": "Christoffel's equation for sound, starting from the crystal as relaxed in PBEsol", "program": "dft", "run_in": "PBEsol", "by_quantity": ["Debye temperature, longitudinal speed of sound, transverse speed of sound: PBEsol, from the elastic constants"], "in_general": "The elastic constants, from strained cells in the ground state's own method, give the speeds and the Debye temperature. Cahill's model gives the conductivity of a glass, and Slack's formula a rough one for the crystal, with no scattering calculated and the anharmonicity guessed from Poisson's ratio. In our test on 51 measured crystals, with r²SCAN's elastic constants, Slack's was typically off by a factor of 2.6, either way. The ground state's own program gives the stresses. Our own scripts fit the elastic constants to them, and apply the published formulas.", "caveats": ["The ground state's runs didn't search the filling of the open d or f shell, so a state of lower energy, perhaps with a gap, may have been missed."]}, "structure": {"cell": {"a": 4.661, "c": 9.379}, "sites": [["Co", "2a", 0, 0, 0], ["Sb", "4e", 0, 0, 0.3326], ["O", "4f", 0.305, 0.305, 0], ["O", "8j", 0.3049, 0.3049, 0.3313]], "relaxed_in": "PBEsol", "starting_structure": "a measured one from the Crystallography Open Database"}, "values": {"longitudinal_sound_speed_of_a_polycrystal_in_km/s": 6.81, "shear_sound_speed_of_a_polycrystal_in_km/s": 3.67, "Debye_mean_of_the_sound_speeds_in_km/s": 4.01, "highest_sound_speed_in_any_direction_in_km/s": 7.62, "lowest_sound_speed_in_any_direction_in_km/s": 2.47, "acoustic_impedance_of_a_polycrystal_in_MRayl": 44.2, "Debye_temperature_from_the_elastic_constants_in_K": 532, "least_lattice_thermal_conductivity_at_300_K_by_Cahill's_model_in_W/(m_K)": 1.26, "lattice_thermal_conductivity_at_300_K_by_Slack's_formula_in_W/(m_K)": null}, "notes_on_the_results": {"notes": ["Sound, from the elastic constants by the DFT code's PBEsol: in a polycrystal 6.81 km/s lengthwise and 3.67 in shear, from a bulk modulus of 184 GPa, a shear modulus of 87.3 GPa and a density of 6.49 g/cm³. Its acoustic impedance is 44.2 MRayl.", "The three waves' speeds in km/s are 5.99, 5.14 and 3.65 along a; 7.62, 3.65 and 3.65 along c. Over all directions they range from 2.47 to 7.62.", "Debye temperature: 532 K, from a mean speed of 4.01 km/s, which is over the single crystal's directions and weights the slowest waves most.", "Cahill's model gives 1.26 W/(m K) at 300 K for the conductivity that its lattice would have as a glass, which is roughly the least that it could have.", "In PBEsol it is a metal, whose electrons carry and scatter heat, so Slack's estimate is left out."]}, "run_times": {"this_calculation": ["PBEsol relaxation in a fixed cell for the elastic constants, 7 runs (36 atoms, 432 k-points, spin-polarised): from 3.1 min (3 steps) to 27 min (8 steps) on 16 vCPUs, summing to 1.8 h."]}}